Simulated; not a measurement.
{"property": "XPS core-level shifts at a defect", "host": "litharge-type SnO", "formula": "SnO", "space_group": "P4/nmm", "defect": "N on a site of O next to an interstitial H", "symbol": "N_O–H_i(0)", "charge": 0, "series": ["Core-level shifts of N in litharge-type SnO", "Core-level shifts of the host's atoms around a guest on a site of O next to an interstitial H in litharge-type SnO"], "method": "Every value is calculated by DFT, and not measured, in the plane-wave PAW program VASP 6.6.1. The cell has 120 sites, on a lattice from r²SCAN in our DFT code, with one mean-value k-point, a cutoff of 410 eV and the PAW files H, N, O and Sn_d. The start is the lowest state of this charge in an earlier search of many sites, shapes and spins, in r²SCAN and HSE06. Its relaxation is in the meta-GGA r²SCAN, as a closed shell. That state's bonds, charges and core levels are used to choose at most three atoms, within 5.5 Å of the defect. On that structure, r²SCAN, the screened hybrid HSE06 and the GGA PBEsol give each one's binding energy as the difference of two total energies (ΔSCF), without and with a whole core hole. Its electron leaves the cell, the valence electrons relax, and the atoms and the other core electrons are held. The hole has no spin, and there is no spin–orbit coupling. Such an energy holds a constant of the PAW file, so only its shift is given, from a reference in the same supercell. Our own code aligns each cell with the perfect one by its far atoms' core levels, and takes out the potential of a charged defect's images, as Kumagai and Oba's point charges (Phys. Rev. B 89, 195205) in the crystal's calculated static permittivity. Bader charges are from critic2, with the smooth valence density summed in the whole density's basins, so they can differ from all-electron ones. The warm-ups start from neutral atoms' density, which in a charged cell draws a harmless warning from VASP's mixer (BRMIX).", "definitions": "A positive shift is to a higher binding energy. It's that between two peaks of one sample, with one Fermi level, in the limit of few defects. A defect that moves the Fermi level also moves all the peaks together, which isn't counted. A charged defect's own potential is counted, with no screening by free carriers or by a nearby defect of the other sign. The initial-state part is from the Kohn–Sham core level in the ground state, and the screening part is the rest, which is negative where the electrons screen the hole better than at the reference. The final state is the one that an SCF with a closed shell reached, and there are no satellites, widths or intensities. Few atoms lie beside a dilute defect, so a shift doesn't show that its peak could be seen. A small v is a vacancy.", "lab_check": "This method missed its lab check, whose mark was a mean miss of 25%. On 36 shifts of a host's atom with one or two known bonds changed, r²SCAN's mean miss was 0.63 eV, or 56% of the measured shifts' mean size (59% in HSE06 and 52% in PBEsol). Of the 34 that were measured at 0.3 eV or more, it gave 33 the right sign and 1 almost no shift, but it gave the smaller shift of Si–H in silicon the wrong sign. All are lines of O, C, Si, Ge or As, so no metal's line was checked, and none was measured at a lone defect in a bulk crystal. They are of the same bond at a surface, at an interface or in a film, where its strain, screening and charge differ. Our shift was too large in 13 of the 14 where our defect was charged (mostly O–H), and too small in 15 of the 22 where it was neutral. On 6 shifts between two forms of a guest, mostly in heavily doped or implanted samples, r²SCAN's mean miss was 2.55 eV (89%), with every sign right. Most of that miss is from two shifts in SiO₂ between forms of opposite charge, which it made about 2.5 times too large.", "known_error": "In our tests in r²SCAN, a cell about twice as large moved 35 shifts at 16 charged defects by a mean 0.02 eV (1.5% of their mean size) and at most 0.08, and 12 shifts at 6 neutral ones by a mean 0.04 eV (6%) and at most 0.15, at a deep defect in silicon. A cutoff of 600 eV with harder PAW files for the light elements moved 20 shifts by a mean 0.01 eV (0.7%). Like atoms' core levels in the perfect cells differ by up to 0.04 eV, and mostly by under 0.01, so a shift of under 0.1 eV means little. Searching 61 defects again, with three times the random moves, found a lower state at 7 of their 183 stable charges (4%).", "notes": ["H has no core level."], "lines": [{"line": "N 1s", "atom": "N1", "which": "the defect's own N", "neighbours_in_r²SCAN": "1 H at 1.03 Å, 3 Sn at 2.18 to 2.19 Å and 2 O at 2.70 Å", "Bader_charge_in_r²SCAN_e": -1.45, "against": "the line of N_O(-1) in the same crystal", "shift_eV": {"r²SCAN": 1.13, "HSE06": 1.1, "PBEsol": 1.0}, "agreement_between_methods": "The three methods agree on the sign. They span 0.13 eV, or 12% of their mean size.", "parts_in_r²SCAN_eV": {"initial_state": 0.73, "screening": 0.4}, "alignment_and_images_included_in_r²SCAN_eV": 0.17, "reference_sites_in_r²SCAN": [{"neighbours": "4 Sn at 2.17 Å and 4 O at 2.77 to 2.78 Å", "Bader_charge_e": -1.58}]}, {"line": "Sn 3d", "atom": "Sn3", "which": "the Sn whose bonds the defect changes most, or one of several such, which is on or near a site of its own, 2.2 Å from the nearest part of the defect", "neighbours_in_r²SCAN": "1 N at 2.18 Å and 3 O at 2.18 to 2.28 Å", "Bader_charge_in_r²SCAN_e": 1.26, "against": "the line of Sn in the perfect crystal", "shift_eV": {"r²SCAN": -0.26, "HSE06": -0.27, "PBEsol": -0.24}, "agreement_between_methods": "The three methods agree on the sign. They span 0.03 eV, or 12% of their mean size.", "parts_in_r²SCAN_eV": {"initial_state": -0.19, "screening": -0.07}, "alignment_and_images_included_in_r²SCAN_eV": 0.01, "reference_sites_in_r²SCAN": [{"neighbours": "4 O at 2.23 Å", "Bader_charge_e": 1.32}]}, {"line": "O 1s", "atom": "O17", "which": "of the O at and around the defect, the one with the largest initial-state shift, which is on or near a site of its own, 4.0 Å from the nearest part of the defect", "neighbours_in_r²SCAN": "4 Sn at 2.10 to 2.26 Å", "Bader_charge_in_r²SCAN_e": -1.31, "against": "the line of O in the perfect crystal", "shift_eV": {"r²SCAN": 0.34, "HSE06": 0.35, "PBEsol": 0.32}, "agreement_between_methods": "The three methods agree on the sign. They span 0.03 eV, or 9% of their mean size.", "parts_in_r²SCAN_eV": {"initial_state": 0.26, "screening": 0.08}, "alignment_and_images_included_in_r²SCAN_eV": 0.01, "reference_sites_in_r²SCAN": [{"neighbours": "4 Sn at 2.23 Å", "Bader_charge_e": -1.32}]}], "structure_in_r²SCAN": {"shape": "One N lies 0.32 Å from a 4-fold site of O, with 1 H at 1.03 Å, 3 Sn at 2.18 to 2.19 Å and 2 O at 2.70 Å. One H lies between the sites, with 1 N at 1.03 Å and 2 Sn at 2.20 to 2.42 Å. Those two atoms are 1.03 Å apart.", "largest_force_eV_per_Å": 0.02, "triplet_above_the_closed_shell_at_this_structure_and_k_point_eV": 0.77, "nearest_and_most_shifted_atoms": {"columns": "atom, x, y and z (Å from the defect's middle), Bader charge (e), and initial-state shift (eV; N 1s, O 1s and Sn 3d) from its own site in the perfect crystal, or for one of the defect's own atoms from its reference", "rows": ["N1 -0.236 -0.015 -0.455 -1.45 +0.73", "H2 0.237 0.015 0.456 +0.32 –", "Sn3 -2.180 -0.030 0.524 +1.26 -0.19", "Sn4 0.015 -1.825 -1.661 +1.27 -0.13", "Sn5 0.000 1.795 -1.667 +1.27 -0.13", "Sn6 2.426 -0.014 0.639 +1.25 +0.27", "O7 -2.060 -1.993 -0.636 -1.32 -0.20", "O8 -2.089 1.946 -0.618 -1.32 -0.18", "O9 2.040 1.750 -0.594 -1.32 +0.00", "O10 2.105 -1.796 -0.598 -1.32 +0.05", "Sn11 -0.002 1.826 3.180 +1.32 +0.03", "Sn12 0.009 -1.917 3.179 +1.32 +0.02", "O13 0.074 -3.650 -0.493 -1.32 -0.02", "O14 0.035 3.647 -0.518 -1.32 +0.01", "O15 -3.921 -0.043 -0.785 -1.32 +0.01", "O16 -0.015 -0.060 4.378 -1.32 +0.00", "O17 4.103 0.017 -0.621 -1.31 +0.26", "O18 -3.860 -3.908 -0.562 -1.31 -0.10"]}, "references": {"N_O(-1)": "One N lies on a 4-fold site of O, with 4 Sn at 2.17 Å and 4 O at 2.77 to 2.78 Å."}, "primitive_cell_Å": ["3.8079 0.0000 0.0000", "0.0000 3.8079 0.0000", "0.0000 0.0000 4.9387"], "supercell_matrix": [[-1, -2, 2], [2, 1, 2], [-2, 3, 0]], "nearest_image_Å": 13}, "run_times": ["r²SCAN relaxation in VASP, with core levels and a triplet's single point, 2 runs (120 to 121 atoms): 711 to 1,053 s each on 16 vCPUs (AMD EPYC).", "r²SCAN relaxation of the perfect cell in VASP, with core levels (120 atoms): 358 s on 16 vCPUs (Intel Xeon).", "r²SCAN single point in VASP, and its Bader charges in critic2, 3 runs (120 to 121 atoms): 293 to 399 s each on 16 vCPUs (AMD EPYC, Intel Xeon).", "r²SCAN single points without a core hole and with each, in VASP, from a semilocal warm-up, 4 runs (120 to 121 atoms): 776 to 1,772 s each on 16 vCPUs (AMD EPYC, Intel Xeon).", "HSE06 single point without a core hole, in VASP, from a semilocal warm-up, 3 runs (120 to 121 atoms): 1,122 to 1,603 s each on 16 vCPUs (AMD EPYC, Intel Xeon).", "HSE06 single point with a core hole, in VASP, from a semilocal warm-up, 6 runs (120 to 121 atoms): 1,395 to 1,992 s each on 16 vCPUs (AMD EPYC, Intel Xeon).", "PBEsol single points without a core hole and with each, in VASP, from a semilocal warm-up, 4 runs (120 to 121 atoms): 269 to 761 s each on 16 vCPUs (AMD EPYC, Intel Xeon).", "PBEsol single point without a core hole, in VASP, from a semilocal warm-up (120 atoms): 191 s on 16 vCPUs (AMD EPYC)."]}